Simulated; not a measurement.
{"formula": "BaTi2O5", "space_group": "C2", "property": "spin–orbit splittings at the band edges", "method": {"name": "r²SCAN with spin–orbit coupling", "program": "dft", "known_error": "In our tests on 11 semiconductors with no atom heavier than tellurium, r²SCAN's split-off energies were typically 5% under the measured ones (in Carrier and Wei, arXiv:cond-mat/0403409), while its gaps are usually too narrow, and its spin splittings have had only one test against measurement (Sakano et al., arXiv:1205.3005)."}, "notes": ["The bands, and so the gap, were made self-consistent with spin–orbit coupling, with no atom moved.", "Coordinates of k are in the reciprocal axes of the conventional cell.", "The remaining notes are on the crystal's structure and ground state.", "The gap in r²SCAN is typically 20 to 30% too narrow, by our tests."], "values": {"r²SCAN_gap_without_the_coupling_eV": 2.57, "r²SCAN_gap_with_the_coupling_eV": 2.57, "valence_top_at": "near k = (0, 0.5, 0.5)", "conduction_bottom_at": "near k = (1, 0, −0.49)", "valence_spin_splitting_meV": 1, "valence_spin_splitting_coefficient_α_eV_Å": "under 0.05", "conduction_spin_splitting_meV": 0, "conduction_spin_splitting_coefficient_α_eV_Å": "under 0.05"}, "measured": ["Measured: band gap 3.4 eV (single crystal, optical absorption edge)."], "structure": {"cell": {"a": 16.902, "b": 3.926, "c": 9.475, "beta": 102.98}, "sites": [["Ba", "2a", 0, 0, 0], ["Ba", "4c", 0.1317, 0.9979, 0.4836], ["Ti", "4c", 0.0387, 0.4714, 0.7095], ["Ti", "4c", 0.1665, 0.5054, 0.1955], ["Ti", "4c", 0.2064, 0.5098, 0.8729], ["O", "2b", 0, 0.51, 0.5], ["O", "4c", 0.035, 0.0162, 0.7093], ["O", "4c", 0.0577, 0.5111, 0.2111], ["O", "4c", 0.1084, 0.5051, 0.9263], ["O", "4c", 0.1525, 0.5059, 0.6858], ["O", "4c", 0.1753, 0.0065, 0.1627], ["O", "4c", 0.2109, 0.5032, 0.3776], ["O", "4c", 0.2352, 0.0073, 0.8991]], "relaxed_in": "r²SCAN", "starting_structure": "a measured one from the Crystallography Open Database"}, "ground_state": {"method": "r²SCAN", "program": "dft", "energy_above_hull_meV_per_atom": 5, "magnetic_order": "none"}, "notes_on_the_results": {"notes": ["Without the coupling, neither edge is a threefold level that lies clear of the other bands, so no split-off energy is given.", "Spins at the valence edge: the band's two branches lie within 1 meV of each other. Near the zone-boundary point k = (0.5, 0.5, −0.5) they have no splitting that is linear in k, or one with a coefficient under 0.05 eV Å.", "Spins at the conduction edge: the band's two branches lie within 1 meV of each other. Near the zone-boundary point k = (1, 0, −0.5) they have no splitting that is linear in k, or one with a coefficient under 0.05 eV Å."]}, "run_times": {"this_property": ["r²SCAN+SOC single point with band energies (24 atoms, 36 k-points, with a search for the band edges): 9.3 min on 16 vCPUs (AMD EPYC)."]}}